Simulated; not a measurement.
{"material": "amorphous Be₀.₅Hf₀.₅O₀.₉₁N₀.₃₉ on Si", "family": "amorphous insulators on silicon, germanium and other cubic channels", "design": {"channel": "Si", "host": "Hf", "guest": "Be", "share": 0.5, "nitrogen": 0.3}, "what": "one periodic stack of amorphous Be₀.₅Hf₀.₅O₀.₉₁N₀.₃₉ and Si(001), with two interfaces", "formula": "Be30Hf30N28O64Si88", "method": "A stack is periodic, with two abrupt interfaces on Si(001), and has no native oxide, interlayer, hydrogen or fixed charge. The insulator has just enough extra anions to take the electrons of the faces' cut bonds. The insulator was melted and quenched between the faces by the learned potential PET-MAD, with every mass set to 25 u, under restraints that keep the channel whole, its back bonds free of anions, the anions apart and the film unpolarised. Then r²SCAN relaxed it for up to about eight steps at one k-point, with the channel's inner planes held, and lined up the two sides by the potentials at their atoms. The insulator's edges are medians over 6 cells of the glass alone, which PET-MAD quenched and r²SCAN relaxed. They are from PBE0 with 1/ε∞ of exact exchange, in one snapshot of PET-MAD's zero-point and 300 K vibrations. The channel's edges are HSE06's at r²SCAN's lattice, with the valence edge raised as spin–orbit coupling raises r²SCAN's. The code is our DFT code, but for the channel's lattice and spin–orbit shift and the glass's ε∞, which are VASP's.", "check_against_measurements": {"summary": "This method failed its check, against internal photoemission from one group on 12 channels and photoemission from seven groups on silicon. Between channels, a change in the insulator's conduction edge over the channel's valence edge was 0.68 eV off (root mean square), where 0.5 was allowed and predicting no change gives 0.70. A change of insulator was 0.69 eV off for electrons, against 0.64, and 0.87 for holes, against 0.92. Without silica, both were about twice as far off as predicting no change. Against internal photoemission, the conduction edges of insulators other than silica lay 0.5 eV too low on silicon, on average, and 0.5 eV too high on germanium. Barriers for holes were 0.7 eV too high on average, and Al₂O₃'s and HfO₂'s on silicon 0.9 to 2.3 eV too high. Nine of the alloy channels weren't compared, SiGe among them. The channel's gap, which the barrier for electrons subtracts, is unchecked, as are the density, the permittivity and the bonds.", "properties": {}}, "caveats": ["The potential feels no long-range field, and it sets where the ions near the interface end up, and so the interface's dipole. Melting eight pairs again in r²SCAN moved their mean barriers by up to 0.7 eV, and the standard errors leave that out.", "A stack has a gap if r²SCAN gives it over 0.3 eV at its one k-point. The others are averaged in, and the mean is unsound if they are the majority.", "By our own rule, a cell is partly crystallised if its cations' strongest Bragg peak is over half a perfect crystal's. Glassy ones have 0.15 to 0.4 of it, and some lie between.", "The hybrid's gaps of these glasses can miss those of real films by about 2 eV either way. Silica's is 9.9 eV against a measured 8.9 (Afanas'ev and Stesmans, 2000)."], "against_photoemission": "This very pair wasn't compared. In the check's Al₂Hf₂O₇ on Si, the insulator's conduction edge over the channel's valence edge is 0.76 eV below one group's measured value, and the barrier for holes is 1.77 eV above one group's measured value. In the check's HfO₂ on Si, the insulator's conduction edge over the channel's valence edge is 0.65 eV below the median of 3 series of measurements (whose values span 0.1 eV), and the barrier for holes is 1.12 eV above the median of 6 series of measurements (whose values span 0.6 eV). In the check's Hf₀.₇Si₀.₃O₂ on Si, the insulator's conduction edge over the channel's valence edge is 0.37 eV below the median of 2 series of measurements (whose values span 0.5 eV), and the barrier for holes is 1.20 eV above the median of 2 series of measurements (whose values span 0.6 eV). In the check's Hf₀.₉Si₀.₁O₂ on Si, the insulator's conduction edge over the channel's valence edge is 0.25 eV below one group's measured value, and the barrier for holes is 0.63 eV above one group's measured value. Nitrogen moves the valence edge, and this design may miss by another amount.", "this_stack": {"electron_barrier_ev": 0.829, "hole_barrier_ev": 2.835, "r2scan_gap_at_one_k_point_ev": 1.109}, "mean_of_all_stacks": {"electron_barrier_ev": 1.34, "hole_barrier_ev": 2.327, "percent_with_a_gap": 80.0}, "partly_crystallised": false, "strongest_bragg_peak_of_the_cations": 0.174, "mean_atom_of_the_channel_faces": {"bonds_to_insulator_anions": 2.0, "bonds_to_insulator_cations": 0.0, "bonds_along_the_face": 0.0, "share_with_under_four_bonds": 0.0}, "largest_force_left_ev_angstrom": 0.126, "quench_ps": 13.8, "structure_from_learned_potential": {"lattice_angstrom": [[10.88, 0.0, 0.0], [0.0, 10.88, 0.0], [0.0, 0.0, 30.863]], "sites_fractional": [["Si", 0.9779, 0.9732, 0.4383], ["Si", 0.2622, 0.2726, 0.4429], ["Si", 0.9763, 0.4741, 0.4405], ["Si", 0.278, 0.7786, 0.4395], ["Si", 0.4741, 0.9963, 0.4448], ["Si", 0.7748, 0.2607, 0.436], ["Si", 0.4778, 0.4752, 0.4422], ["Si", 0.7727, 0.7678, 0.449], ["Si", 0.1251, 0.3769, 0.3964], ["Si", 0.3704, 0.1308, 0.3976], ["Si", 0.1288, 0.8759, 0.3959], ["Si", 0.3792, 0.6258, 0.3989], ["Si", 0.6245, 0.3733, 0.3974], ["Si", 0.8767, 0.1171, 0.3935], ["Si", 0.6301, 0.8834, 0.4042], ["Si", 0.8679, 0.6231, 0.3995], ["Si", 0.0037, 0.2485, 0.3523], ["Si", 0.2503, 0.0041, 0.3524], ["Si", 0.9976, 0.7474, 0.3541], ["Si", 0.2507, 0.5035, 0.3533], ["Si", 0.5, 0.2492, 0.353], ["Si", 0.7455, 0.9969, 0.3526], ["Si", 0.5075, 0.7534, 0.356], ["Si", 0.7462, 0.5014, 0.3531], ["Si", 0.125, 0.125, 0.3084], ["Si", 0.375, 0.375, 0.3084], ["Si", 0.125, 0.625, 0.3084], ["Si", 0.375, 0.875, 0.3084], ["Si", 0.625, 0.125, 0.3084], ["Si", 0.875, 0.375, 0.3084], ["Si", 0.625, 0.625, 0.3084], ["Si", 0.875, 0.875, 0.3084], ["Si", 0.0, 0.0, 0.2644], ["Si", 0.25, 0.25, 0.2644], ["Si", 0.0, 0.5, 0.2644], ["Si", 0.25, 0.75, 0.2644], ["Si", 0.5, 0.0, 0.2644], ["Si", 0.75, 0.25, 0.2644], ["Si", 0.5, 0.5, 0.2644], ["Si", 0.75, 0.75, 0.2644], ["Si", 0.125, 0.375, 0.2203], ["Si", 0.375, 0.125, 0.2203], ["Si", 0.125, 0.875, 0.2203], ["Si", 0.375, 0.625, 0.2203], ["Si", 0.625, 0.375, 0.2203], ["Si", 0.875, 0.125, 0.2203], ["Si", 0.625, 0.875, 0.2203], ["Si", 0.875, 0.625, 0.2203], ["Si", 0.0, 0.25, 0.1763], ["Si", 0.25, 0.0, 0.1763], ["Si", 0.0, 0.75, 0.1763], ["Si", 0.25, 0.5, 0.1763], ["Si", 0.5, 0.25, 0.1763], ["Si", 0.75, 0.0, 0.1763], ["Si", 0.5, 0.75, 0.1763], ["Si", 0.75, 0.5, 0.1763], ["Si", 0.125, 0.125, 0.1322], ["Si", 0.375, 0.375, 0.1322], ["Si", 0.125, 0.625, 0.1322], ["Si", 0.375, 0.875, 0.1322], ["Si", 0.625, 0.125, 0.1322], ["Si", 0.875, 0.375, 0.1322], ["Si", 0.625, 0.625, 0.1322], ["Si", 0.875, 0.875, 0.1322], ["Si", 0.0043, 0.9991, 0.0856], ["Si", 0.2495, 0.2487, 0.0872], ["Si", 0.0035, 0.5012, 0.0871], ["Si", 0.2449, 0.7523, 0.0872], ["Si", 0.5044, 0.003, 0.0884], ["Si", 0.748, 0.2488, 0.0881], ["Si", 0.5052, 0.4977, 0.0883], ["Si", 0.7519, 0.7497, 0.0869], ["Si", 0.1284, 0.3761, 0.0423], ["Si", 0.382, 0.127, 0.0437], ["Si", 0.1307, 0.8772, 0.0372], ["Si", 0.3759, 0.6244, 0.0478], ["Si", 0.6315, 0.3757, 0.042], ["Si", 0.8755, 0.1288, 0.0445], ["Si", 0.6375, 0.889, 0.0442], ["Si", 0.8823, 0.6285, 0.042], ["Si", 0.985, 0.2644, 1.0], ["Si", 0.2942, 0.9794, 0.997], ["Si", 0.9804, 0.7724, 0.9934], ["Si", 0.2773, 0.4845, 0.0007], ["Si", 0.4809, 0.2742, 0.9992], ["Si", 0.7787, 0.9952, 0.9942], ["Si", 0.4901, 0.7701, 0.0103], ["Si", 0.7882, 0.4729, 0.0005], ["Hf", 0.2043, 0.229, 0.7447], ["O", 0.6506, 0.6308, 0.8043], ["O", 0.3379, 0.1255, 0.7139], ["Be", 0.3269, 0.5745, 0.8223], ["Be", 0.7838, 0.5831, 0.827], ["O", 0.3721, 0.3747, 0.4557], ["Be", 0.4201, 0.7903, 0.8654], ["Be", 0.8732, 0.9911, 0.8363], ["N", 0.731, 0.1683, 0.6357], ["Be", 0.4372, 0.4484, 0.6576], ["N", 0.9428, 0.7479, 0.6659], ["Hf", 0.1576, 0.9908, 0.5868], ["O", 0.1621, 0.057, 0.7815], ["N", 0.264, 0.4064, 0.7367], ["Be", 0.4168, 0.4455, 0.7409], ["Hf", 0.6128, 0.0259, 0.6411], ["O", 0.7033, 0.7268, 0.4966], ["O", 0.3479, 0.2528, 0.8703], ["Be", 0.5891, 0.7544, 0.6569], ["O", 0.3226, 0.8996, 0.8624], ["N", 0.2006, 0.2269, 0.4894], ["N", 0.1118, 0.7355, 0.8623], ["N", 0.0706, 0.5792, 0.7759], ["Be", 0.5844, 0.0773, 0.8283], ["N", 0.5311, 0.3543, 0.6346], ["Hf", 0.6297, 0.2644, 0.6887], ["N", 0.2224, 0.6308, 0.7039], ["O", 0.3752, 0.3756, 0.9871], ["Be", 0.5999, 0.6216, 0.5246], ["Hf", 0.8442, 0.4109, 0.9092], ["Hf", 0.683, 0.3628, 0.7855], ["O", 0.6874, 0.2981, 0.9013], ["O", 0.7216, 0.1931, 0.4778], ["O", 0.5648, 0.6965, 0.974], ["Be", 0.1173, 0.9425, 0.7526], ["Be", 0.679, 0.9083, 0.7135], ["O", 0.1383, 0.3971, 0.5545], ["Hf", 0.4514, 0.9972, 0.7426], ["Hf", 0.231, 0.8027, 0.6779], ["N", 0.9041, 0.8496, 0.4686], ["N", 0.3262, 0.2525, 0.5718], ["Hf", 0.7748, 0.0948, 0.7644], ["Hf", 0.6883, 0.3674, 0.5978], ["O", 0.0362, 0.6314, 0.5605], ["Be", 0.7887, 0.7521, 0.646], ["Be", 0.0918, 0.1463, 0.5069], ["O", 0.289, 0.04, 0.9482], ["Hf", 0.7338, 0.797, 0.7903], ["N", 0.6157, 0.0615, 0.7141], ["N", 0.4415, 0.7866, 0.657], ["O", 0.6492, 0.5059, 0.5563], ["Hf", 0.6233, 0.6444, 0.918], ["O", 0.8042, 0.2648, 0.5582], ["O", 0.2134, 0.7383, 0.485], ["Hf", 0.8895, 0.1226, 0.5938], ["O", 0.7622, 0.5683, 0.8777], ["N", 0.7834, 0.2637, 0.7332], ["N", 0.879, 0.7114, 0.8176], ["N", 0.9791, 0.9775, 0.6266], ["Be", 0.9883, 0.8954, 0.672], ["Hf", 0.1692, 0.3015, 0.6097], ["O", 0.5245, 0.2269, 0.9504], ["Be", 0.398, 0.3234, 0.6116], ["Hf", 0.9776, 0.6157, 0.7146], ["Be", 0.2366, 0.3047, 0.5316], ["O", 0.5801, 0.2841, 0.5413], ["O", 0.6913, 0.8647, 0.6641], ["O", 0.7991, 0.9131, 0.7428], ["Be", 0.3318, 0.1228, 0.6627], ["O", 0.2319, 0.5454, 0.9559], ["Be", 0.1959, 0.5416, 0.7475], ["O", 0.4682, 0.0451, 0.8009], ["O", 0.2024, 0.1117, 0.6397], ["O", 0.5382, 0.8118, 0.8922], ["O", 0.0178, 0.463, 0.6856], ["Hf", 0.4349, 0.6943, 0.725], ["Be", 0.0347, 0.7114, 0.8038], ["Hf", 0.0005, 0.1114, 0.9062], ["O", 0.5439, 0.3559, 0.7403], ["N", 0.3229, 0.9701, 0.5579], ["N", 0.8886, 0.369, 0.9749], ["N", 0.7351, 0.0581, 0.9447], ["O", 0.2254, 0.4997, 0.8456], ["N", 0.9977, 0.5122, 0.8836], ["Hf", 0.4449, 0.1046, 0.5517], ["O", 0.552, 0.4254, 0.8292], ["Be", 0.7089, 0.2342, 0.523], ["Be", 0.9329, 0.9539, 0.5155], ["O", 0.9311, 0.2595, 0.8826], ["Hf", 0.6753, 0.9389, 0.8953], ["Hf", 0.0022, 0.7716, 0.6021], ["N", 0.7211, 0.9586, 0.8285], ["Be", 0.5217, 0.5776, 0.8168], ["O", 0.8045, 0.773, 0.5927], ["N", 0.9569, 0.938, 0.8755], ["O", 0.0619, 0.1354, 0.558], ["Hf", 0.6952, 0.8513, 0.5505], ["Hf", 0.4086, 0.8262, 0.5891], ["Be", 0.0977, 0.071, 0.6776], ["O", 0.532, 0.7282, 0.5529], ["O", 0.9281, 0.0908, 0.8045], ["O", 0.818, 0.9954, 0.5443], ["N", 0.1981, 0.8113, 0.6125], ["O", 0.4974, 0.0603, 0.4917], ["O", 0.5002, 0.507, 0.9114], ["O", 0.8854, 0.8888, 0.9851], ["O", 0.5409, 0.0762, 0.8793], ["O", 0.0325, 0.8754, 0.5442], ["O", 0.7623, 0.7861, 0.9138], ["Be", 0.2163, 0.2361, 0.8509], ["Hf", 0.159, 0.5873, 0.899], ["O", 0.0134, 0.7131, 0.9458], ["O", 0.681, 0.648, 0.6541], ["Hf", 0.9254, 0.3088, 0.6856], ["N", 0.5654, 0.9589, 0.5808], ["O", 0.7566, 0.4105, 0.6604], ["O", 0.8394, 0.4439, 0.8108], ["O", 0.3814, 0.8792, 0.453], ["O", 0.4605, 0.532, 0.6967], ["O", 0.8766, 0.3637, 0.451], ["N", 0.0619, 0.1979, 0.7071], ["Be", 0.7369, 0.5446, 0.6811], ["N", 0.2943, 0.4018, 0.6436], ["Hf", 0.0321, 0.4483, 0.8213], ["Hf", 0.0423, 0.7191, 0.5004], ["O", 0.9798, 0.2686, 0.6246], ["O", 0.0109, 0.0475, 0.4839], ["Be", 0.2491, 0.4764, 0.6876], ["O", 0.3905, 0.8656, 0.9883], ["O", 0.8053, 0.5729, 0.7237], ["O", 0.0452, 0.1688, 0.9642], ["O", 0.0816, 0.8404, 0.7853], ["O", 0.4527, 0.1118, 0.6393], ["O", 0.6656, 0.1917, 0.8072], ["O", 0.5334, 0.5168, 0.4905], ["N", 0.1065, 0.9342, 0.701], ["O", 0.7367, 0.5272, 0.9541], ["Be", 0.5717, 0.4208, 0.526], ["Be", 0.0694, 0.1335, 0.8111], ["Hf", 0.9228, 0.7335, 0.8845], ["Hf", 0.3509, 0.0666, 0.8902], ["Hf", 0.5116, 0.3482, 0.8878], ["O", 0.4167, 0.6612, 0.8455], ["O", 0.3353, 0.8508, 0.7363], ["O", 0.1265, 0.2775, 0.8103], ["N", 0.1573, 0.1044, 0.8675], ["Be", 0.0597, 0.502, 0.5361], ["N", 0.0214, 0.5392, 0.4869], ["Be", 0.6579, 0.1844, 0.9338], ["O", 0.5777, 0.8217, 0.7421], ["O", 0.4122, 0.564, 0.7772], ["Hf", 0.1364, 0.909, 0.8429]]}, "structure_after_r2scan": {"lattice_angstrom": [[10.88, 0.0, 0.0], [0.0, 10.88, 0.0], [0.0, 0.0, 30.863]], "sites_fractional": [["Si", 0.9767, 0.9711, 0.4387], ["Si", 0.2627, 0.2684, 0.4426], ["Si", 0.9741, 0.4723, 0.4399], ["Si", 0.2753, 0.7754, 0.4391], ["Si", 0.4732, 0.9899, 0.4432], ["Si", 0.7736, 0.2595, 0.436], ["Si", 0.4758, 0.4726, 0.4414], ["Si", 0.7706, 0.7655, 0.4484], ["Si", 0.1245, 0.3748, 0.3972], ["Si", 0.3706, 0.1279, 0.3976], ["Si", 0.1276, 0.8752, 0.3959], ["Si", 0.377, 0.6236, 0.3987], ["Si", 0.6236, 0.3715, 0.3973], ["Si", 0.8759, 0.1157, 0.3937], ["Si", 0.6297, 0.8809, 0.4035], ["Si", 0.8661, 0.6212, 0.3993], ["Si", 0.0034, 0.2476, 0.3523], ["Si", 0.2499, 0.003, 0.352], ["Si", 0.9963, 0.7466, 0.354], ["Si", 0.249, 0.5012, 0.3532], ["Si", 0.4989, 0.2478, 0.3527], ["Si", 0.7454, 0.9963, 0.3522], ["Si", 0.5055, 0.7517, 0.3555], ["Si", 0.745, 0.4997, 0.3527], ["Si", 0.125, 0.125, 0.3084], ["Si", 0.375, 0.375, 0.3084], ["Si", 0.125, 0.625, 0.3084], ["Si", 0.375, 0.875, 0.3084], ["Si", 0.625, 0.125, 0.3084], ["Si", 0.875, 0.375, 0.3084], ["Si", 0.625, 0.625, 0.3084], ["Si", 0.875, 0.875, 0.3084], ["Si", 0.0, 0.0, 0.2644], ["Si", 0.25, 0.25, 0.2644], ["Si", 0.0, 0.5, 0.2644], ["Si", 0.25, 0.75, 0.2644], ["Si", 0.5, 0.0, 0.2644], ["Si", 0.75, 0.25, 0.2644], ["Si", 0.5, 0.5, 0.2644], ["Si", 0.75, 0.75, 0.2644], ["Si", 0.125, 0.375, 0.2203], ["Si", 0.375, 0.125, 0.2203], ["Si", 0.125, 0.875, 0.2203], ["Si", 0.375, 0.625, 0.2203], ["Si", 0.625, 0.375, 0.2203], ["Si", 0.875, 0.125, 0.2203], ["Si", 0.625, 0.875, 0.2203], ["Si", 0.875, 0.625, 0.2203], ["Si", 0.0, 0.25, 0.1763], ["Si", 0.25, 0.0, 0.1763], ["Si", 0.0, 0.75, 0.1763], ["Si", 0.25, 0.5, 0.1763], ["Si", 0.5, 0.25, 0.1763], ["Si", 0.75, 0.0, 0.1763], ["Si", 0.5, 0.75, 0.1763], ["Si", 0.75, 0.5, 0.1763], ["Si", 0.125, 0.125, 0.1322], ["Si", 0.375, 0.375, 0.1322], ["Si", 0.125, 0.625, 0.1322], ["Si", 0.375, 0.875, 0.1322], ["Si", 0.625, 0.125, 0.1322], ["Si", 0.875, 0.375, 0.1322], ["Si", 0.625, 0.625, 0.1322], ["Si", 0.875, 0.875, 0.1322], ["Si", 0.0032, 0.9983, 0.0857], ["Si", 0.2482, 0.2492, 0.0873], ["Si", 0.0024, 0.5014, 0.087], ["Si", 0.2441, 0.752, 0.0874], ["Si", 0.5042, 0.0025, 0.0884], ["Si", 0.747, 0.2487, 0.0883], ["Si", 0.5033, 0.4982, 0.0885], ["Si", 0.7514, 0.7496, 0.0872], ["Si", 0.1248, 0.3744, 0.042], ["Si", 0.3784, 0.1249, 0.0439], ["Si", 0.1275, 0.8748, 0.0369], ["Si", 0.3722, 0.6225, 0.0479], ["Si", 0.6275, 0.374, 0.0423], ["Si", 0.8721, 0.1262, 0.0446], ["Si", 0.6352, 0.8861, 0.0439], ["Si", 0.8787, 0.6271, 0.0416], ["Si", 0.9806, 0.2616, 0.0004], ["Si", 0.2911, 0.9763, 0.998], ["Si", 0.9761, 0.7703, 0.9932], ["Si", 0.2728, 0.4832, 0.0011], ["Si", 0.4756, 0.2725, 0.9999], ["Si", 0.7751, 0.9921, 0.9945], ["Si", 0.4864, 0.7675, 0.011], ["Si", 0.783, 0.4706, 0.001], ["Hf", 0.1911, 0.2205, 0.7441], ["O", 0.6399, 0.6245, 0.8054], ["O", 0.3288, 0.1197, 0.7154], ["Be", 0.3165, 0.5671, 0.823], ["Be", 0.7746, 0.5762, 0.8269], ["O", 0.3715, 0.3716, 0.4559], ["Be", 0.4112, 0.7841, 0.8657], ["Be", 0.8649, 0.9856, 0.8363], ["N", 0.7269, 0.1658, 0.636], ["Be", 0.4304, 0.4468, 0.6566], ["N", 0.9318, 0.7429, 0.6654], ["Hf", 0.1522, 0.9873, 0.5872], ["O", 0.1521, 0.0507, 0.7815], ["N", 0.2541, 0.3984, 0.7359], ["Be", 0.4069, 0.4366, 0.7408], ["Hf", 0.6092, 0.0221, 0.6413], ["O", 0.7016, 0.7242, 0.4962], ["O", 0.3387, 0.2462, 0.8703], ["Be", 0.5809, 0.7497, 0.6566], ["O", 0.3122, 0.8921, 0.8633], ["N", 0.2048, 0.2183, 0.4897], ["N", 0.0992, 0.7274, 0.8602], ["N", 0.0606, 0.572, 0.7759], ["Be", 0.5769, 0.0714, 0.8288], ["N", 0.5237, 0.3533, 0.6335], ["Hf", 0.6159, 0.2575, 0.6882], ["N", 0.2202, 0.6245, 0.7042], ["O", 0.3711, 0.3745, 0.9872], ["Be", 0.5983, 0.6206, 0.5234], ["Hf", 0.8359, 0.4055, 0.9101], ["Hf", 0.6749, 0.3554, 0.7852], ["O", 0.6801, 0.2923, 0.9012], ["O", 0.7201, 0.1915, 0.4777], ["O", 0.5576, 0.6919, 0.974], ["Be", 0.1084, 0.9362, 0.7524], ["Be", 0.6706, 0.9015, 0.714], ["O", 0.1361, 0.3931, 0.5534], ["Hf", 0.4442, 0.9905, 0.7427], ["Hf", 0.2263, 0.7964, 0.6777], ["N", 0.9006, 0.8483, 0.4684], ["N", 0.3214, 0.2471, 0.5719], ["Hf", 0.766, 0.0878, 0.7647], ["Hf", 0.682, 0.3673, 0.5977], ["O", 0.0309, 0.6248, 0.5605], ["Be", 0.7801, 0.7494, 0.6449], ["Be", 0.0921, 0.1417, 0.507], ["O", 0.2807, 0.0353, 0.9486], ["Hf", 0.7239, 0.7898, 0.7905], ["N", 0.61, 0.0541, 0.7147], ["N", 0.4326, 0.7816, 0.6558], ["O", 0.6463, 0.5053, 0.5558], ["Hf", 0.6152, 0.6391, 0.9185], ["O", 0.7985, 0.2649, 0.558], ["O", 0.2093, 0.7353, 0.4847], ["Hf", 0.8846, 0.1244, 0.5933], ["O", 0.7565, 0.5653, 0.8779], ["N", 0.7717, 0.2575, 0.7333], ["N", 0.8693, 0.7036, 0.8168], ["N", 0.9766, 0.9869, 0.6304], ["Be", 0.9804, 0.8888, 0.6727], ["Hf", 0.1632, 0.297, 0.6087], ["O", 0.5178, 0.2241, 0.9509], ["Be", 0.3918, 0.3194, 0.6111], ["Hf", 0.9586, 0.6146, 0.7171], ["Be", 0.2353, 0.3007, 0.5312], ["O", 0.5749, 0.283, 0.5407], ["O", 0.6826, 0.8594, 0.6644], ["O", 0.7907, 0.9043, 0.7431], ["Be", 0.3259, 0.1187, 0.6643], ["O", 0.2254, 0.5431, 0.956], ["Be", 0.1833, 0.5327, 0.7465], ["O", 0.4623, 0.0364, 0.8008], ["O", 0.2003, 0.1076, 0.6397], ["O", 0.5312, 0.8056, 0.8913], ["O", 0.9984, 0.4605, 0.6895], ["Hf", 0.4243, 0.6846, 0.7269], ["Be", 0.0283, 0.705, 0.805], ["Hf", 0.9915, 0.105, 0.907], ["O", 0.5328, 0.3478, 0.7402], ["N", 0.3175, 0.967, 0.5589], ["N", 0.8821, 0.3659, 0.9757], ["N", 0.7283, 0.0543, 0.945], ["O", 0.2144, 0.4927, 0.846], ["N", 0.9891, 0.5051, 0.884], ["Hf", 0.4386, 0.1008, 0.5491], ["O", 0.5427, 0.4184, 0.8295], ["Be", 0.7039, 0.2338, 0.5226], ["Be", 0.9293, 0.9514, 0.5158], ["O", 0.9251, 0.2542, 0.8837], ["Hf", 0.6681, 0.9339, 0.8954], ["Hf", 0.9979, 0.7618, 0.6017], ["N", 0.7131, 0.9537, 0.8281], ["Be", 0.5127, 0.5676, 0.8178], ["O", 0.7979, 0.7758, 0.5923], ["N", 0.947, 0.9306, 0.8754], ["O", 0.0595, 0.133, 0.5583], ["Hf", 0.6914, 0.8525, 0.549], ["Hf", 0.4062, 0.8222, 0.5878], ["Be", 0.0791, 0.0599, 0.673], ["O", 0.5293, 0.7261, 0.552], ["O", 0.9202, 0.0855, 0.8048], ["O", 0.8146, 0.9949, 0.5445], ["N", 0.1862, 0.8082, 0.6128], ["O", 0.4978, 0.0518, 0.4908], ["O", 0.4939, 0.4995, 0.9116], ["O", 0.8833, 0.8882, 0.9837], ["O", 0.532, 0.0705, 0.8795], ["O", 0.0242, 0.8707, 0.5456], ["O", 0.7536, 0.7821, 0.9148], ["Be", 0.2069, 0.2301, 0.8511], ["Hf", 0.1478, 0.5832, 0.8996], ["O", 0.0081, 0.7101, 0.945], ["O", 0.6731, 0.6442, 0.6525], ["Hf", 0.9138, 0.3022, 0.6849], ["N", 0.5591, 0.9569, 0.5809], ["O", 0.7462, 0.4081, 0.6608], ["O", 0.8303, 0.4379, 0.811], ["O", 0.3794, 0.8749, 0.4535], ["O", 0.4533, 0.5252, 0.697], ["O", 0.8745, 0.363, 0.4515], ["N", 0.0511, 0.1914, 0.7054], ["Be", 0.7235, 0.5415, 0.6809], ["N", 0.2874, 0.3989, 0.6428], ["Hf", 0.0243, 0.4415, 0.8218], ["Hf", 0.0378, 0.7176, 0.4995], ["O", 0.9735, 0.272, 0.6235], ["O", 0.0092, 0.0437, 0.4849], ["Be", 0.2445, 0.4707, 0.6874], ["O", 0.3889, 0.8644, 0.9882], ["O", 0.7862, 0.5741, 0.7246], ["O", 0.0393, 0.1668, 0.964], ["O", 0.0708, 0.8343, 0.7849], ["O", 0.4542, 0.1157, 0.6447], ["O", 0.6574, 0.1853, 0.8076], ["O", 0.5314, 0.5159, 0.4899], ["N", 0.1006, 0.9266, 0.7008], ["O", 0.7311, 0.5242, 0.9544], ["Be", 0.5692, 0.4197, 0.5253], ["Be", 0.0614, 0.1269, 0.8122], ["Hf", 0.9109, 0.7261, 0.8844], ["Hf", 0.3407, 0.06, 0.8904], ["Hf", 0.5031, 0.3409, 0.8881], ["O", 0.4066, 0.6542, 0.8458], ["O", 0.3281, 0.8437, 0.7364], ["O", 0.1166, 0.2709, 0.8102], ["N", 0.1478, 0.0979, 0.8672], ["Be", 0.0587, 0.4987, 0.5347], ["N", 0.0198, 0.5385, 0.4863], ["Be", 0.6502, 0.1805, 0.9341], ["O", 0.5684, 0.8131, 0.7418], ["O", 0.4014, 0.5556, 0.7778], ["Hf", 0.1254, 0.902, 0.8426]]}, "definitions": "The barrier for holes is the channel's valence edge less the insulator's, and that for electrons is the insulator's conduction edge less the channel's. By our own rule, the glass's valence edge passes over one filled level for every 20 anions, which in oxides usually puts it 0.2 to 0.7 eV under the highest, and with nitrogen can put it further. Its conduction edge passes over up to as many empty levels that are spread over fewer than ten atoms.", "run_times": ["r²SCAN and HSE06 on the channel's crystal in our DFT code (8 atoms): 26 s on 16 vCPUs (Intel Xeon).", "melt, quench and vibrations of the glass with PET-MAD, 6 runs (120 atoms): 2,384 to 2,789 s each on 4 vCPUs (AMD EPYC).", "r²SCAN relaxation of the glass in our DFT code, 6 runs (120 atoms): 161 to 2,088 s each on 16 vCPUs (AMD EPYC, Intel Xeon).", "levels of the glass in our DFT code, once with HSE06 and twice with dielectric-dependent PBE0, 6 runs (120 atoms): 482 to 999 s each on 16 vCPUs (AMD EPYC, Intel Xeon).", "melt and quench of the insulator on the channel with PET-MAD, 10 runs (240 atoms): 552 to 3,649 s each on 16 vCPUs (AMD EPYC, Intel Xeon).", "r²SCAN relaxation of the stack in our DFT code, 10 runs (240 atoms): 148 to 358 s each on 16 vCPUs (AMD EPYC, Intel Xeon)."]}